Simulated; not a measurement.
{"formula": "Ca2Pd3PtSn4", "space_group": "P-4m2", "property": "Mössbauer parameters", "of": {"nucleus": "119Sn"}, "method": {"name": "r²SCAN", "program": "dft", "known_error": "In our tests its isomer shifts missed 27 measured ones by 0.12 mm/s on average, and its splittings were typically a quarter off, and too large for tin(II)."}, "notes": ["The parameters are for atoms at rest. Velocities are for the γ ray of 23.87 keV. The splitting has the sign of eQVzz, for the excited level's tabulated quadrupole moment Q of −132 mb (Stone, IAEA, INDC(NDS)-0833, 2021). A site's number counts its element's sites in the structure's order.", "The isomer shift is against CaSnO₃ or SnO₂, from the density at the nucleus by a straight line that is fitted to the measured shifts of 27 sites. How well it ranks similar crystals hasn't been tested.", "Spin–orbit coupling is left out, which can move the gradients at and beside Pt and Sn. In our tests it moved some heavy elements' by next to nothing, and Bi's in Bi₂Se₃ by over half."], "values": {"sites": {"Sn1": {"isomer_shift_mm_per_s": 1.81, "quadrupole_splitting_mm_per_s": 1.03, "Vzz_1e21_V_per_m2": -12.4, "asymmetry": 0, "Vzz_axis": "along c"}, "Sn2": {"isomer_shift_mm_per_s": 1.8, "quadrupole_splitting_mm_per_s": 1.02, "Vzz_1e21_V_per_m2": -12.3, "asymmetry": 0, "Vzz_axis": "along c"}, "Sn3": {"isomer_shift_mm_per_s": 1.73, "quadrupole_splitting_mm_per_s": -0.28, "Vzz_1e21_V_per_m2": 3.16, "asymmetry": 0.59, "Vzz_axis": "at right angles to c"}}, "mean_isomer_shift_mm_per_s": 1.77}, "structure": {"cell": {"a": 4.523, "c": 10.898}, "sites": [["Ca", "2g", 0, 0.5, 0.2418], ["Pd", "1a", 0, 0, 0], ["Pd", "2g", 0, 0.5, 0.6346], ["Pt", "1b", 0.5, 0.5, 0], ["Sn", "1c", 0.5, 0.5, 0.5], ["Sn", "1d", 0, 0, 0.5], ["Sn", "2g", 0, 0.5, 0.8735]], "relaxed_in": "r²SCAN", "starting_structure": "a calculated one from the Alexandria database"}, "ground_state": {"method": "r²SCAN", "program": "dft", "energy_above_hull_meV_per_atom": 39, "magnetic_order": "none"}, "notes_on_the_results": {"notes": ["At Sn3, a coarser mesh of k-points changes the quadrupole splitting by 0.02 mm/s.", "By Löwdin's projections, Sn1's valence shell holds 1.40 s and 2.83 p electrons, of which the p orbital along the axis of Vzz holds 1.11 electrons, and the two across it 0.86 each on average; Sn2's valence shell holds 1.40 s and 2.83 p electrons, of which the p orbital along the axis of Vzz holds 1.11 electrons, and the two across it 0.86 each on average; Sn3's valence shell holds 1.43 s and 2.93 p electrons, of which the p orbital along the axis of Vzz holds 0.98 electrons, and the two across it 0.98 each on average. These counts move charge from anions to cations, so they compare only between sites with like neighbours, and to about 0.03 electron. In our tests such counts followed large changes of a gradient, but not always those of about 10%. In a few test crystals an s electron was worth about +3.6 mm/s of shift, and a p electron −0.4."]}, "run_times": {"this_property": ["r²SCAN single point with electric field gradients (10 atoms, 1,690 k-points): 32 s on 16 vCPUs (AMD EPYC).", "r²SCAN single point with electric field gradients (10 atoms, 784 k-points): 52 s on 4 vCPUs (AMD EPYC).", "r²SCAN single point (10 atoms, 384 k-points): 45 s on 4 vCPUs (AMD EPYC).", "Together these used 15 vCPU-minutes."]}}